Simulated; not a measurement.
{"formula": "Ca2Ni3Sn", "space_group": "R-3m", "property": "Bader charges", "method": {"name": "r²SCAN, with Bader's analysis of the density", "program": "our DFT code", "known_error": "In our tests on over 100 crystals, our DFT code's and VASP's mean charges of an element differed by 0.01 e in the median, and by about 0.3 e at most, in perchlorates, where our DFT code's match a calculation with all the electrons."}, "notes": ["A Bader charge is not an oxidation state: in a salt it's usually smaller, and in an alloy it also counts how the atoms share the space.", "Our own script averages the atoms' charges, and gives any maximum of the density on a bond between two like atoms of a non-metal or metalloid to those atoms.", "Electrons between the atoms, as in an electride, count as an atom's unless the density has a maximum there.", "The values leave out spin–orbit coupling."], "structure": {"cell": {"a": 5.401, "c": 12.542}, "sites": [["Ca", "6c", 0, 0, 0.3766], ["Ni", "9d", 0.5, 0, 0.5], ["Sn", "3a", 0, 0, 0]], "relaxed_in": "r²SCAN", "starting_structure": "a calculated one from the Alexandria database"}, "values": {"mean_charges_e": {"Ca": 1.28, "Ni": -0.69, "Sn": -0.5}, "mean_basin_volumes_Å3": {"Ca": 13.3, "Ni": 18.4, "Sn": 23.6}}, "ground_state": {"method": "r²SCAN", "program": "our DFT code", "energy_above_hull_meV_per_atom": 136, "magnetic_order": "none"}, "run_times": {"this_property": ["Our DFT code, r²SCAN single point with Bader charges (6 atoms, 1,024 k-points): 21 s on 4 vCPUs (AMD EPYC)."]}}